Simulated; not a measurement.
{"formula": "Ta5Zn", "space_group": "Cmmm", "property": "orbital make-up of the electronic states", "method": {"name": "r²SCAN, with Löwdin's projections of the states", "program": "our DFT code", "known_error": "In our tests on 61 crystals, our DFT code and VASP agreed within 0.05 eV on a centre and 1 point on a share nine times in ten, but another choice of orbitals often changes a share by 10 to 60% of itself, and typically moves a centre by 0.1 eV, or by 0.3 for an early metal's d and 0.7 for a metal's p."}, "notes": ["Our DFT code projects the states on free atoms' orbitals, made orthogonal by Löwdin's method, and our own script averages over energy, so counts and shares are approximate.", "A shell's centre is the mean energy of the middle 80% of its filled states, over all its element's atoms, and its marks are the means around their 10% and 90% points. Its count includes its share of the bonds, so a formally empty shell has one too.", "In our tests against measurement (in arXiv:1505.05245 and arXiv:2007.11150), r²SCAN put the d states of Zn and Cd 1.6 to 3.2 eV too high.", "Energies are from the Fermi level, and states are counted down to −17 eV. A shell may have gaps between its marks, so its centre is a mean and needn't be a level. Weight in a distant band can pull a mark far out, and the centre too.", "Densities of states are of both spins, and are converged to about 5%, except beside narrow peaks and in dips. Those at the Fermi level are averaged over about 0.1 eV, so beside a steep edge they take in its tail.", "The rest of the states lies in shells that aren't named, such as most elements' outer s, or in no orbital, as between the atoms. Most metals' empty p shells aren't projected on, so their neighbours' counts and shares take in part of that weight.", "These states are calculated without spin–orbit coupling, which would split Ta 5d."], "caution": "The crystal's structure or ground state is in some doubt; see the notes after the results.", "structure": {"cell": {"a": 3.465, "b": 13.432, "c": 4.477}, "sites": [["Ta", "2a", 0, 0, 0], ["Ta", "4i", 0, 0.3354, 0], ["Ta", "4j", 0, 0.1628, 0.5], ["Zn", "2c", 0.5, 0, 0.5]], "relaxed_in": "r²SCAN", "starting_structure": "a calculated one from the Alexandria database"}, "values": {"filled_shells": {"Ta 5d": {"electrons_per_atom": 4.1, "centre_eV": -1.85, "lower_mark_eV": -4.1, "upper_mark_eV": -0.4}, "Zn 3d": {"electrons_per_atom": 9.9, "centre_eV": -7.2, "lower_mark_eV": -7.3, "upper_mark_eV": -7.0}}, "states_at_the_fermi_level_per_eV_per_atom": 0.97, "mean_states_per_eV_per_atom_in_ranges_from_the_fermi_level": {"−1.5 to 0 eV": 1.2, "−0.3 to 0 eV": 1.09, "0 to 0.3 eV": 0.82, "0 to 1.5 eV": 0.6}, "shares_at_the_fermi_level_percent": {"Ta 5d": 81, "Zn 3d": 1, "the rest": 18}, "states_at_the_fermi_level_per_eV_per_atom_of_its_element": {"Ta 5d": 0.95, "Zn 3d": 0.031}}, "ground_state": {"method": "r²SCAN", "program": "our DFT code", "energy_above_hull_meV_per_atom": 90, "magnetic_order": "none"}, "notes_on_the_results": {"notes": ["Within 1.5 eV of the Fermi level the density of states, per eV and atom and averaged over about 0.1 eV, is highest (1.40) at −1.25 eV. It stays above half of that from −2.18 to +0.28 eV, which reaches beyond those 1.5 eV. Within 1.5 eV of the Fermi level it is lowest (0.41) at +0.70 eV.", "The remaining notes are on the crystal's structure and ground state.", "Another structure of this formula, one from Alexandria in space group P4/mmm, lies 35 meV per atom below the crystal."]}, "run_times": {"this_property": ["Our DFT code, r²SCAN single point with density of states (6 atoms, 968 k-points, 6,000-point k-mesh for the density of states): 43 s on 16 vCPUs (Intel Xeon)."]}}